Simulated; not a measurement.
{"formula": "La4O4Te3", "space_group": "Amm2", "property": "electric field gradients and quadrupole couplings", "method": {"name": "r²SCAN", "program": "dft", "known_error": "In our tests on 74 crystals, 83 quadrupole couplings of various elements lay typically 10% from the measured ones, and within 25% four times in five, though small ones can be far off."}, "notes": ["The gradients are for atoms at rest. Vzz is the tensor's principal value of largest size. A coupling is the size of eQVzz/h, for the isotope's tabulated quadrupole moment Q (Stone, IAEA, INDC(NDS)-0833, 2021). A site's number counts its element's sites in the structure's order.", "Spin–orbit coupling is left out, which can move the gradients at and beside Te. In our tests it moved some heavy elements' by next to nothing, and Bi's in Bi₂Se₃ by over half.", "The remaining notes are on the crystal's structure and ground state.", "The gap in r²SCAN is typically 20 to 30% too narrow, by our tests."], "caution": "Some of these results are doubtful; see the notes after them.", "structure": {"cell": {"a": 8.969, "b": 4.198, "c": 13.745}, "sites": [["La", "2a", 0, 0, 0], ["La", "2b", 0.5, 0, 0.0188], ["La", "4c", 0.2382, 0, 0.6682], ["O", "2a", 0, 0, 0.5766], ["O", "2b", 0.5, 0, 0.607], ["O", "4c", 0.2442, 0, 0.083], ["Te", "2a", 0, 0, 0.2975], ["Te", "4c", 0.3407, 0, 0.3543]], "relaxed_in": "r²SCAN", "starting_structure": "a calculated one from the Alexandria database"}, "values": {"sites": {"La1": {"Vzz_1e21_V_per_m2": -14.2, "asymmetry": 0.2, "Vzz_axis": "along b", "isotope": "139La", "quadrupole_coupling_size_MHz": 70.6, "highest_NQR_line_MHz": 15.1}, "La2": {"Vzz_1e21_V_per_m2": 13.6, "asymmetry": 0.13, "Vzz_axis": "along c", "isotope": "139La", "quadrupole_coupling_size_MHz": 67.6, "highest_NQR_line_MHz": 14.5}, "La3": {"Vzz_1e21_V_per_m2": 11.5, "asymmetry": 0.54, "Vzz_axis": "at 61° to its shortest bond (to O)", "isotope": "139La", "quadrupole_coupling_size_MHz": 57.1, "highest_NQR_line_MHz": 11.9}, "O1": {"Vzz_1e21_V_per_m2": 0.97, "asymmetry": 0.9, "isotope": "17O", "quadrupole_coupling_size_MHz": 0.601, "highest_NQR_line_MHz": 0.162}, "O2": {"Vzz_1e21_V_per_m2": -0.46, "asymmetry": 0.13, "isotope": "17O", "quadrupole_coupling_size_MHz": 0.285, "highest_NQR_line_MHz": 0.085}, "O3": {"Vzz_1e21_V_per_m2": 0.67, "asymmetry": 0.46, "isotope": "17O", "quadrupole_coupling_size_MHz": 0.414, "highest_NQR_line_MHz": 0.12}, "Te1": {"Vzz_1e21_V_per_m2": 18.2, "asymmetry": 0.15}, "Te2": {"Vzz_1e21_V_per_m2": 60.7, "asymmetry": 0.1}}}, "ground_state": {"method": "r²SCAN", "program": "dft", "energy_above_hull_meV_per_atom": 53, "magnetic_order": "none"}, "notes_on_the_results": {"notes": ["Where the asymmetry is near 1, Vzz's sign and axis say little."]}, "run_times": {"this_property": ["r²SCAN single point with electric field gradients (11 atoms, 144 k-points): 27 s on 4 vCPUs (AMD EPYC)."]}}